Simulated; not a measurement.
{"formula": "Cu3Ag3Zn2", "space_group": "Pm", "property": "optical response and colour of a metal", "method": {"name": "r²SCAN", "program": "dft", "known_error": "In our tests on 21 metals, its reflectance near 633 nm missed the measured one by 4 percentage points in the median, but by 19 to 28 in copper, TiN and AuAl₂, and in an earlier test by 38 in VN."}, "notes": ["The spectrum is that of independent particles, without local fields or spin–orbit coupling. The free electrons' damping isn't calculated, but taken as 0.1 eV. The transitions between bands are smeared by 0.1 eV, and their lifetimes, which would smooth peaks and dips, are left out.", "A reflectance is a flat surface's at normal incidence, and the colour is that of its mirror reflection in daylight. They and ε are means over polarisations. The film is free-standing and has that mean ε, and the sunlight is AM1.5G. The sphere is far smaller than the wavelength, and a value for a range is a mean over photon energy.", "r²SCAN puts the filled d bands of Cu and Ag too high, so any transitions from them begin too low, in a true metal by some tenths of an eV.", "The lowest plasmon is taken as the first energy at which ε₁ rises through zero with an ε₂ under 2, or under 5 if that zero is sharp."], "values": {"unscreened_plasma_energy_of_free_electrons_eV": 7.89, "least_unscreened_plasma_energy_over_polarisations_eV": 7.18, "polarisation_of_plasmon_and_onset": "in the direction in which the crystal conducts best", "lowest_plasmon_eV": null, "interband_onset_eV": null, "reflectance_percent": {"450 nm": 62, "550 nm": 84, "633 nm": 89, "650 nm": 90}, "permittivity_at_633_nm": {"ε1": -20, "ε2": 6.2}, "interband_ε2": {"0.5 eV": 47, "0.75 eV": 21, "1 eV": 34, "1.25 eV": 19, "1.5 eV": 12, "2 eV": 5.0, "3 eV": 5.2, "5 eV": 4.1}, "plasmonic_quality_−ε1/ε2_at_633_nm": 3.2, "colour_CIELAB": {"L*": 93, "a*": -2, "b*": 16, "C*": 16}, "sunlight_absorbed_by_an_opaque_piece_percent": 16, "daylight_through_a_10_nm_film_percent": 42, "width_of_hyperbolic_range_eV": 0.0, "absorption_of_a_small_sphere_in_water_um2_per_um3": {"400 to 700 nm": 26, "700 to 1350 nm": 1.3}, "mean_interband_ε2_from_800_to_2500_nm": 24}, "structure": {"cell": {"a": 5.402, "b": 4.418, "c": 5.424, "beta": 118.5}, "sites": [["Cu", "1a", 0, 0, 0], ["Cu", "1a", -0.0015, 0, 0.4918], ["Cu", "1b", 0.3048, 0.5, 0.6476], ["Ag", "1a", 0.5029, 0, 0.9799], ["Ag", "1b", 0.3234, 0.5, 0.1615], ["Ag", "1b", 0.8186, 0.5, 0.6699], ["Zn", "1a", 0.4826, 0, 0.4873], ["Zn", "1b", 0.8409, 0.5, 0.1804]], "relaxed_in": "r²SCAN", "starting_structure": "a calculated one from the Open Quantum Materials Database"}, "ground_state": {"method": "r²SCAN", "program": "dft", "energy_above_hull_meV_per_atom": 92, "magnetic_order": "none"}, "notes_on_the_results": {"notes": ["The free electrons' plasma energy is 7.89 eV (8.9 along b, 7.4 at 53° from c and 7.2 at 24° from a). The plasmon is given for light polarised in the direction in which the crystal conducts best. That polarisation's ε₁ first rises through zero at 8.75 eV, but with an ε₂ of 2.1 that is too damped to count as a plasmon. With such a loss a zero counts only if its width is under a fifth of its energy, and this one's width is more than that energy. That polarisation has no plasmon up to 21 eV.", "Up to 8 eV, the mean ε₂ of the transitions between bands has local peaks of 34 at 1.0 eV and 6.5 at 3.6 eV. For light polarised in the direction in which the crystal conducts best, the ε₂ of the transitions between bands is already over 1 at 0.3 eV, the lowest energy that is looked at, so no onset is given. But it falls under 1 higher up. Counting only energies below 5 eV, it stays there longest from 1.43 eV, and that stretch ends at 2.12 eV.", "At 633 nm, by axis, ε is −22 + 11i at 19° from c, −21 + 6.2i at 48° from a and −17 + 1.7i along b. Depending on the polarisation, the reflectance runs from 84 to 95%, a contrast of 11 points.", "The absorption of a small sphere of it in water has no strong, clear peak between 0.5 and 5 eV, but rises to 110 μm² per μm³ by 5 eV. The sphere's plasmon needs ε₁ near −3.5 and a small ε₂."]}, "run_times": {"this_property": ["r²SCAN single point with independent-particle optics (8 atoms, 560 k-points, 280-point k-mesh for the optics, 107 bands, k·p interpolation between the k-points): 2.3 min on 4 vCPUs (AMD EPYC)."]}}